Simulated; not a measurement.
{"material": "amorphous AlBO₃ on 4H-SiC", "family": "amorphous insulators on GaN and silicon carbide", "design": {"channel": "4H-SiC", "host": "Al", "guest": "B", "share": 0.5, "nitrogen": 0}, "what": "one cell of amorphous AlBO₃", "formula": "Al26B26O78", "method": "Quenched from the melt with the learned potential PET-MAD, which also gave the vibrations, and relaxed with its cell in r²SCAN (our DFT code). The gap with vibrations is from one snapshot, so its difference from the gap at rest is noisy. A gap is at Γ. It passes over one filled level for every 20 anions, and up to as many empty ones that are spread over fewer than ten atoms. The optical permittivity is from r²SCAN in VASP.", "check_against_measurements": {"summary": "Barriers for holes were compared with 18 photoemission values from three groups, mostly of simple oxides on GaN. A change of insulator within one group's values was 0.63 eV off, against 1.03 eV for predicting no change, but among the metal oxides alone it was hardly better than predicting no change. Barriers for electrons failed the same check (1.6 eV off, no better than no change), and oxynitrides, the interface's own dipole and the other properties are unchecked.", "properties": {"barrier for holes": {"bar": "missed, with an error in a change of 0.63 eV, where 0.5 was allowed and predicting no change gives 1.03", "least_change_taken_as_resolved": "0.65 eV"}}, "failed": {"barrier for electrons": "an error in a change of 1.63 eV, against a bar of 0.50 and 1.60 for predicting no change"}}, "known_limit": "Against 12 measured cases on GaN and SiC, ten of this method's conduction edges were within about 0.8 eV, as often high as low. MgO's was about 3 eV too low, and that of an oxide of Al and Ti 1.5 eV too high. So a change in the barrier for electrons between insulators was no better than predicting none.", "caveats": ["By our own rule, a cell is partly crystallised if its cations' strongest Bragg peak is over half a perfect crystal's. Glassy ones have 0.15 to 0.4 of it, and some lie between.", "The hybrid's gaps of these glasses can miss those of real films by about 2 eV either way. Silica's is 9.9 eV against a measured 8.9 (Afanas'ev and Stesmans, 2000), and MgO's barriers on GaN are 2.3 eV for holes and 0.1 for electrons, against a measured 1.2 and 2.8 (Supardan and colleagues, 2019)."], "quench_ps": 14.1, "partly_crystallised": false, "density_g_cm3": 2.282, "optical_permittivity_zz": 2.299, "gap_ev": {"r2scan": 5.107, "hse06": 6.227, "dielectric_dependent_pbe0": 8.835, "dielectric_dependent_pbe0_with_vibrations": 8.481}, "cations": {"Al": {"anions_around": 4.308, "median_bond_angstrom": 1.791}, "B": {"anions_around": 3.115, "median_bond_angstrom": 1.371}}, "largest_force_left_ev_angstrom": 0.02, "structure_from_learned_potential": {"lattice_angstrom": [[11.772, 0.0, 0.0], [0.0, 11.772, 0.0], [0.0, 0.0, 11.772]], "sites_fractional": [["O", 0.3949, 0.8107, 0.8047], ["Al", 0.6581, 0.7043, 0.9503], ["Al", 0.239, 0.2449, 0.613], ["O", 0.7223, 0.2941, 0.693], ["O", 0.7034, 0.8462, 0.6436], ["O", 0.7508, 0.9491, 0.4489], ["O", 0.8241, 0.3407, 0.4756], ["O", 0.2884, 0.7516, 0.3823], ["Al", 0.5829, 0.2801, 0.9953], ["O", 0.0002, 0.0278, 0.3475], ["Al", 0.9755, 0.7867, 0.6574], ["O", 0.7125, 0.3606, 0.0214], ["O", 0.8659, 0.696, 0.5925], ["B", 0.3093, 0.0393, 0.715], ["O", 0.5881, 0.9901, 0.5647], ["O", 0.0859, 0.3784, 0.4446], ["O", 0.2348, 0.1059, 0.3097], ["O", 0.4481, 0.4383, 0.2639], ["Al", 0.0558, 0.1523, 0.9906], ["O", 0.9553, 0.2384, 0.3043], ["O", 0.2281, 0.5966, 0.5424], ["O", 0.1454, 0.3556, 0.2495], ["B", 0.8312, 0.5856, 0.5925], ["O", 0.2312, 0.6318, 0.8187], ["O", 0.6809, 0.73, 0.4378], ["Al", 0.6844, 0.4451, 0.8968], ["O", 0.8971, 0.5637, 0.031], ["O", 0.8002, 0.1766, 0.942], ["Al", 0.4868, 0.6862, 0.1561], ["B", 0.7217, 0.001, 0.1305], ["Al", 0.9137, 0.1022, 0.2447], ["B", 0.9662, 0.4991, 0.0952], ["O", 0.6354, 0.5773, 0.8897], ["O", 0.4132, 0.9444, 0.0026], ["B", 0.4605, 0.448, 0.137], ["O", 0.0492, 0.5482, 0.1636], ["Al", 0.2194, 0.8027, 0.5137], ["B", 0.0519, 0.1591, 0.6233], ["O", 0.5479, 0.142, 0.9964], ["Al", 0.0426, 0.2804, 0.1746], ["O", 0.6274, 0.8263, 0.8605], ["O", 0.6116, 0.9736, 0.1545], ["B", 0.1572, 0.5512, 0.7884], ["Al", 0.7963, 0.2312, 0.5845], ["B", 0.7642, 0.4402, 0.4557], ["O", 0.3265, 0.1472, 0.6798], ["O", 0.9252, 0.8925, 0.5663], ["B", 0.6196, 0.267, 0.7428], ["O", 0.424, 0.5293, 0.4358], ["Al", 0.4763, 0.1039, 0.6052], ["O", 0.0004, 0.271, 0.914], ["O", 0.143, 0.1542, 0.525], ["O", 0.4044, 0.9776, 0.6855], ["B", 0.3654, 0.8285, 0.3191], ["O", 0.9433, 0.3838, 0.6988], ["Al", 0.8555, 0.3102, 0.971], ["B", 0.8701, 0.7492, 0.2745], ["Al", 0.3125, 0.4776, 0.5253], ["B", 0.8904, 0.677, 0.0003], ["B", 0.3548, 0.4894, 0.3299], ["O", 0.1297, 0.6954, 0.2791], ["B", 0.4021, 0.8478, 0.6858], ["O", 0.139, 0.9178, 0.4583], ["O", 0.0425, 0.0595, 0.6891], ["O", 0.5485, 0.1908, 0.6986], ["O", 0.7924, 0.7317, 0.9989], ["O", 0.8285, 0.4213, 0.8574], ["O", 0.0724, 0.047, 0.8912], ["O", 0.7692, 0.0199, 0.8202], ["Al", 0.7903, 0.815, 0.5088], ["B", 0.1066, 0.0367, 0.7838], ["O", 0.7131, 0.1381, 0.5106], ["O", 0.7606, 0.7218, 0.2497], ["O", 0.1117, 0.247, 0.6934], ["O", 0.3817, 0.927, 0.3706], ["Al", 0.3855, 0.0742, 0.3448], ["O", 0.6633, 0.4402, 0.4038], ["O", 0.2343, 0.9895, 0.0877], ["O", 0.5949, 0.3297, 0.8437], ["O", 0.4864, 0.3559, 0.0798], ["O", 0.5804, 0.6443, 0.281], ["O", 0.2445, 0.8343, 0.9594], ["O", 0.4514, 0.5551, 0.1021], ["O", 0.4236, 0.136, 0.4702], ["O", 0.4021, 0.7883, 0.2203], ["B", 0.5944, 0.8796, 0.6122], ["O", 0.9002, 0.7963, 0.3759], ["B", 0.6916, 0.0275, 0.5024], ["O", 0.9883, 0.7269, 0.9527], ["Al", 0.258, 0.1157, 0.158], ["Al", 0.7483, 0.8797, 0.7889], ["O", 0.7598, 0.9937, 0.0191], ["O", 0.1638, 0.2081, 0.0869], ["Al", 0.1374, 0.0606, 0.4082], ["O", 0.309, 0.3693, 0.6154], ["O", 0.8857, 0.8074, 0.791], ["O", 0.2954, 0.5774, 0.2731], ["O", 0.538, 0.7485, 0.032], ["O", 0.7928, 0.03, 0.2173], ["B", 0.0452, 0.653, 0.2101], ["Al", 0.5006, 0.0442, 0.0901], ["Al", 0.0512, 0.3423, 0.7927], ["O", 0.9521, 0.3825, 0.0954], ["B", 0.2373, 0.6676, 0.3087], ["O", 0.2187, 0.9934, 0.7673], ["Al", 0.9857, 0.9052, 0.4331], ["Al", 0.2392, 0.7796, 0.8197], ["Al", 0.4873, 0.8396, 0.92], ["O", 0.9697, 0.1518, 0.1146], ["O", 0.0914, 0.7314, 0.5649], ["O", 0.2933, 0.8112, 0.6406], ["B", 0.1345, 0.6266, 0.6011], ["Al", 0.9655, 0.2934, 0.4426], ["O", 0.8058, 0.5316, 0.6917], ["O", 0.1394, 0.4504, 0.8378], ["B", 0.1615, 0.3824, 0.3567], ["O", 0.0856, 0.5759, 0.6907], ["B", 0.8581, 0.4414, 0.745], ["O", 0.4079, 0.1041, 0.1954], ["B", 0.6759, 0.7058, 0.3286], ["O", 0.077, 0.8035, 0.7831], ["Al", 0.5496, 0.5144, 0.3558], ["B", 0.9841, 0.784, 0.8543], ["O", 0.951, 0.72, 0.196], ["O", 0.948, 0.1959, 0.5632], ["B", 0.2908, 0.9208, 0.0163], ["B", 0.7753, 0.0659, 0.9275], ["O", 0.5035, 0.8141, 0.6295], ["O", 0.8166, 0.5389, 0.4871], ["O", 0.2734, 0.4157, 0.3884]]}, "structure_after_r2scan": {"lattice_angstrom": [[11.569, -0.039, -0.271], [-0.039, 12.38, -0.067], [-0.271, -0.067, 11.337]], "sites_fractional": [["O", 0.4048, 0.8115, 0.8096], ["Al", 0.6601, 0.6989, 0.9579], ["Al", 0.2514, 0.2434, 0.6172], ["O", 0.7139, 0.3046, 0.6749], ["O", 0.7037, 0.8371, 0.6449], ["O", 0.7732, 0.9485, 0.4593], ["O", 0.8245, 0.341, 0.4662], ["O", 0.2826, 0.7598, 0.3902], ["Al", 0.571, 0.2889, 0.9895], ["O", 0.9821, 0.04, 0.35], ["Al", 0.9845, 0.7683, 0.6604], ["O", 0.7124, 0.3509, 0.0208], ["O", 0.8672, 0.6866, 0.5901], ["B", 0.3136, 0.0436, 0.7245], ["O", 0.6012, 0.9865, 0.5661], ["O", 0.0873, 0.3868, 0.4408], ["O", 0.2284, 0.0916, 0.3101], ["O", 0.4387, 0.4499, 0.2528], ["Al", 0.0442, 0.1518, 0.982], ["O", 0.9585, 0.2437, 0.3006], ["O", 0.2376, 0.586, 0.5539], ["O", 0.1521, 0.3489, 0.2434], ["B", 0.8337, 0.5806, 0.5891], ["O", 0.243, 0.6272, 0.825], ["O", 0.6758, 0.7344, 0.4367], ["Al", 0.6841, 0.4445, 0.9005], ["O", 0.8997, 0.5568, 0.0268], ["O", 0.7955, 0.1779, 0.9061], ["Al", 0.4695, 0.684, 0.1539], ["B", 0.7214, 0.0167, 0.1155], ["Al", 0.9025, 0.1189, 0.241], ["B", 0.9627, 0.4914, 0.0987], ["O", 0.6384, 0.572, 0.9051], ["O", 0.413, 0.9484, 0.9988], ["B", 0.4459, 0.4627, 0.1212], ["O", 0.0386, 0.5353, 0.1856], ["Al", 0.205, 0.8193, 0.5143], ["B", 0.0579, 0.1695, 0.6218], ["O", 0.5311, 0.159, 0.9987], ["Al", 0.0417, 0.2795, 0.1686], ["O", 0.6382, 0.8223, 0.8711], ["O", 0.6126, 0.974, 0.1167], ["B", 0.1623, 0.5527, 0.793], ["Al", 0.7967, 0.2369, 0.5768], ["B", 0.7663, 0.4368, 0.446], ["O", 0.3351, 0.1452, 0.6883], ["O", 0.9289, 0.8756, 0.5804], ["B", 0.6217, 0.2696, 0.7374], ["O", 0.4327, 0.526, 0.442], ["Al", 0.4843, 0.0953, 0.6144], ["O", 0.0011, 0.2708, 0.9066], ["O", 0.1467, 0.1615, 0.5223], ["O", 0.4079, 0.9802, 0.6971], ["B", 0.3621, 0.8288, 0.3244], ["O", 0.9455, 0.3887, 0.6951], ["Al", 0.8524, 0.3019, 0.963], ["B", 0.8641, 0.7464, 0.2736], ["Al", 0.3219, 0.474, 0.5328], ["B", 0.8981, 0.6676, 0.0066], ["B", 0.3531, 0.4998, 0.3291], ["O", 0.1183, 0.6771, 0.3091], ["B", 0.4014, 0.855, 0.6907], ["O", 0.1198, 0.927, 0.4636], ["O", 0.0438, 0.0722, 0.6817], ["O", 0.5638, 0.1787, 0.7088], ["O", 0.8011, 0.7238, 0.0049], ["O", 0.825, 0.4146, 0.8542], ["O", 0.0605, 0.0448, 0.8891], ["O", 0.7745, 0.0079, 0.8054], ["Al", 0.7917, 0.8058, 0.5155], ["B", 0.1049, 0.0424, 0.7824], ["O", 0.7254, 0.1294, 0.5105], ["O", 0.7518, 0.718, 0.2443], ["O", 0.1226, 0.252, 0.6976], ["O", 0.3781, 0.925, 0.3756], ["Al", 0.382, 0.0639, 0.3488], ["O", 0.6635, 0.4365, 0.3887], ["O", 0.2308, 0.9842, 0.0812], ["O", 0.5903, 0.3364, 0.8339], ["O", 0.4803, 0.3778, 0.0612], ["O", 0.5729, 0.6393, 0.2776], ["O", 0.2537, 0.8242, 0.9674], ["O", 0.4261, 0.5637, 0.0873], ["O", 0.4284, 0.1271, 0.4755], ["O", 0.3999, 0.7886, 0.2246], ["B", 0.5967, 0.8794, 0.6106], ["O", 0.8948, 0.8049, 0.3716], ["B", 0.7067, 0.0237, 0.5096], ["O", 0.9999, 0.7136, 0.9641], ["Al", 0.2513, 0.1044, 0.1563], ["Al", 0.7587, 0.8699, 0.7954], ["O", 0.7801, 0.0121, 0.0124], ["O", 0.1573, 0.1959, 0.0865], ["Al", 0.1274, 0.0603, 0.4109], ["O", 0.3253, 0.3603, 0.6109], ["O", 0.8925, 0.7955, 0.7991], ["O", 0.3011, 0.5933, 0.2804], ["O", 0.5386, 0.7451, 0.038], ["O", 0.7711, 0.0596, 0.2171], ["B", 0.0353, 0.6371, 0.2305], ["Al", 0.4947, 0.0536, 0.0827], ["Al", 0.0582, 0.3469, 0.7922], ["O", 0.9505, 0.3807, 0.09], ["B", 0.2339, 0.6688, 0.3262], ["O", 0.2194, 0.0053, 0.7755], ["Al", 0.9491, 0.9275, 0.4404], ["Al", 0.2502, 0.7681, 0.8244], ["Al", 0.4995, 0.8451, 0.9326], ["O", 0.9518, 0.1641, 0.1029], ["O", 0.0992, 0.7239, 0.5609], ["O", 0.2869, 0.822, 0.6468], ["B", 0.1431, 0.6248, 0.6015], ["Al", 0.9702, 0.3011, 0.4419], ["O", 0.8083, 0.5312, 0.6917], ["O", 0.1447, 0.4548, 0.8396], ["B", 0.1627, 0.3874, 0.352], ["O", 0.0855, 0.5825, 0.6928], ["B", 0.8584, 0.4412, 0.7426], ["O", 0.4054, 0.0976, 0.1978], ["B", 0.6686, 0.7034, 0.3246], ["O", 0.0867, 0.7907, 0.7919], ["Al", 0.5491, 0.5138, 0.3506], ["B", 0.9944, 0.7716, 0.8645], ["O", 0.9445, 0.7031, 0.2015], ["O", 0.9516, 0.2083, 0.5618], ["B", 0.2926, 0.9172, 0.0155], ["B", 0.7816, 0.0693, 0.9069], ["O", 0.4981, 0.8262, 0.6233], ["O", 0.8204, 0.5318, 0.4806], ["O", 0.2719, 0.4306, 0.3853]]}, "run_times": ["r²SCAN and HSE06 on the channel's crystal in our DFT code (8 atoms): 8 s on 16 vCPUs (Intel Xeon).", "melt, quench and vibrations of the glass with PET-MAD, 6 runs (130 atoms): 977 to 2,703 s each on 4 vCPUs (AMD EPYC, Intel Xeon).", "r²SCAN relaxation of the glass in our DFT code, 6 runs (130 atoms): 220 to 573 s each on 16 vCPUs (AMD EPYC, Intel Xeon).", "levels of the glass in our DFT code, once with HSE06 and twice with dielectric-dependent PBE0, 6 runs (130 atoms): 246 to 554 s each on 16 vCPUs (AMD EPYC, Intel Xeon).", "melt and quench of the insulator on the channel with PET-MAD, 10 runs (300 atoms): 1,374 to 2,639 s each on 16 vCPUs (AMD EPYC, Intel Xeon).", "r²SCAN relaxation of the stack in our DFT code, 10 runs (396 atoms): 157 to 481 s each on 16 vCPUs (AMD EPYC, Intel Xeon)."]}